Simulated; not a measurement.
{"formula": "FeNi5", "space_group": "C2/m", "property": "plasma frequency and Fermi velocity", "method": {"name": "r²SCAN", "program": "The DFT code and BoltzTraP2 26.3.1", "known_error": "In our tests on 28 metals, its plasma frequencies missed the measured ones by 13% in the median and were mostly too high, most of all in the magnets Fe and FeSn, at 1.7 and 2.6 times the measured."}, "notes": ["BoltzTraP2 interpolated the bands from 2508 irreducible k-points. The sums over the Fermi surface are at 300 K, without spin–orbit coupling. The plasma frequency is Drude's, unscreened. All electrons are taken to have one mean free path λ, which isn't calculated. Correlations that make electrons heavier are left out.", "These are the figures of the magnetic order that is given, and can change much with that order.", "The remaining notes are on the crystal's structure and ground state.", "r²SCAN puts the magnetic metals Cr, Fe and Co too low in energy beside many of their compounds, so one that has been made can seem unstable, most of all where that element is among its competing phases.", "r²SCAN can give a metal moments that are too large, or that the real one lacks, and can choose the wrong order."], "caution": "The crystal's structure or ground state is in some doubt; see the notes after the results.", "structure": {"cell": {"a": 4.278, "b": 7.452, "c": 4.275, "beta": 109.16}, "sites": [["Fe", "2a", 0, 0, 0], ["Ni", "2d", 0, 0.5, 0.5], ["Ni", "4g", 0, 0.3342, 0], ["Ni", "4h", 0, 0.1685, 0.5]], "relaxed_in": "r²SCAN", "starting_structure": "a calculated one from the Alexandria database"}, "values": {"plasma_frequency_eV": 6.12, "rms_fermi_velocity_1e5_m_per_s": 4.41, "resistivity_times_mean_free_path_1e-16_ohm_m2": 8.19, "lowest_plasma_frequency_eV": 6.0, "highest_plasma_frequency_eV": 6.21, "resistivity_times_mean_free_path_along_best_axis_1e-16_ohm_m2": 7.72, "resistivity_times_mean_free_path_along_worst_axis_1e-16_ohm_m2": 8.92, "spin_polarisation_of_current_percent": 66}, "ground_state": {"method": "r²SCAN", "program": "dft", "energy_above_hull_meV_per_atom": 30, "magnetic_order": "ferromagnetic"}, "notes_on_the_results": {"notes": ["The plasma frequency is 6.21 eV along b, 6.15 at 9° from the normal to the bc plane and 6.00 at 9° from c, with a root mean square of 6.12.", "The resistivity times λ is 7.72 × 10⁻¹⁶ Ω m² at 14° from [101], 8.02 along b and 8.92 at 14° from [10−1], with a harmonic mean of 8.19.", "The mean plasma frequency is 5.57 eV for the majority spin and 2.54 eV for the minority spin, which add in squares. In these sums the two spins have 0.14 and 0.65 states per eV and atom, with root-mean-square velocities of 9.44 and 2.02 × 10⁵ m/s. With one relaxation time, the current's spin polarisation is 66%, in favour of the majority spin.", "The remaining notes are on the crystal's structure and ground state.", "Another structure of this formula, one from Alexandria in space group Cmmm, lies 28 meV per atom below the crystal."]}, "run_times": {"this_property": ["r²SCAN single point with band energies, 10 runs (6 atoms, 1,584 k-points, spin-polarised): from 22 s (bands at 320 k-points) to 35 s (bands at 502 k-points) on 16 vCPUs (AMD EPYC), summing to 4.6 min.", "BoltzTraP2, band interpolation and Boltzmann transport, 3 runs (6 atoms, 13 bands): from 34 s (366 irreducible k-points) to 57 s (2,508 irreducible k-points) on 4 vCPUs (AMD EPYC), summing to 2.1 min.", "Together these used 82 vCPU-minutes."]}}